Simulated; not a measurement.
{"formula": "Nb6Mo5Zn", "space_group": "Immm", "property": "Bader charges", "method": {"name": "r²SCAN, with Bader's analysis of the density", "program": "our DFT code", "known_error": "In our tests on over 100 crystals, our DFT code's and VASP's mean charges of an element differed by 0.01 e in the median, and by about 0.3 e at most, in perchlorates, where our DFT code's match a calculation with all the electrons."}, "notes": ["Sites are numbered by element in the order of the structure's list, and are given only where an element's atoms differ by 0.05 e or more.", "A Bader charge is not an oxidation state: in a salt it's usually smaller, and in an alloy it also counts how the atoms share the space.", "Our own script averages the atoms' charges, and gives any maximum of the density on a bond between two like atoms of a non-metal or metalloid to those atoms.", "Electrons between the atoms, as in an electride, count as an atom's unless the density has a maximum there."], "values": {"mean_charges_e": {"Nb": 0.61, "Mo": -0.62, "Zn": -0.53}, "charges_of_unlike_sites_e": {"Mo1": -0.69, "Mo2": -0.55, "Mo3": -0.66}, "mean_basin_volumes_Å3": {"Nb": 15.3, "Mo": 18.5, "Zn": 15.2}}, "structure": {"cell": {"a": 4.523, "b": 6.455, "c": 13.661}, "sites": [["Nb", "4g", 0, 0.2424, 0], ["Nb", "8l", 0, 0.2523, 0.332], ["Mo", "2b", 0, 0.5, 0.5], ["Mo", "4i", 0, 0, 0.1679], ["Mo", "4j", 0.5, 0, 0.3388], ["Zn", "2c", 0.5, 0.5, 0]], "relaxed_in": "r²SCAN", "starting_structure": "a calculated one from the Alexandria database"}, "ground_state": {"method": "r²SCAN", "program": "our DFT code", "energy_above_hull_meV_per_atom": 43, "magnetic_order": "none"}, "run_times": {"this_property": ["Our DFT code, r²SCAN single point with Bader charges (12 atoms, 480 k-points): 23 s on 16 vCPUs (AMD EPYC)."]}}